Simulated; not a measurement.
{"formula": "C7H7BrN2O", "space_group": "P-1", "property": "Bader charges", "method": {"name": "r²SCAN+rVV10, with Bader's analysis of the density", "program": "our DFT code", "known_error": "In our tests on over 100 crystals, our DFT code's and VASP's mean charges of an element differed by 0.01 e in the median, and by about 0.3 e at most, in perchlorates, where our DFT code's match a calculation with all the electrons."}, "notes": ["Sites are numbered by element in the order of the structure's list, and are given only where an element's atoms differ by 0.05 e or more.", "A Bader charge is not an oxidation state: in a salt it's usually smaller, and in an alloy it also counts how the atoms share the space.", "Our own script averages the atoms' charges, and gives any maximum of the density on a bond between two like atoms of a non-metal or metalloid to those atoms.", "The remaining notes are on the crystal's structure and ground state.", "In a crystal of molecules, the gap in r²SCAN+rVV10 was typically 35 to 45% narrower than by G₀W₀ in our tests."], "structure": {"cell": {"a": 7.115, "b": 7.655, "c": 8.207, "alpha": 66.23, "beta": 66.46, "gamma": 72.45}, "sites": [["C", "2i", 0.1271, 0.3328, 0.3037], ["C", "2i", 0.1711, 0.1795, 0.0685], ["C", "2i", 0.1773, 0.2365, 0.4868], ["C", "2i", 0.2293, 0.0115, 0.0244], ["C", "2i", 0.2594, 0.0068, 0.3484], ["C", "2i", 0.3065, 0.84, 0.1439], ["C", "2i", 0.3237, 0.8348, 0.3082], ["H", "2i", -0.0386, 0.3905, 0.3269], ["H", "2i", 0.1159, 0.3194, 0.9816], ["H", "2i", 0.2168, 0.016, 0.8958], ["H", "2i", 0.2176, 0.4479, 0.2066], ["H", "2i", 0.2901, 0.9318, 0.6124], ["H", "2i", 0.3582, 0.7094, 0.1053], ["H", "2i", 0.3859, 0.7042, 0.402], ["O", "2i", 0.1539, 0.3076, 0.6025], ["N", "2i", 0.188, 0.1732, 0.2285], ["N", "2i", 0.2524, 0.0436, 0.5001], ["Br", "2i", 0.3453, 0.6329, 0.8025]], "relaxed_in": "r²SCAN+rVV10", "starting_structure": "a measured one from the Crystallography Open Database"}, "values": {"mean_charges_e": {"C": 0.47, "H": 0.19, "O": -1.22, "N": -1.34, "Br": -0.73}, "charges_of_unlike_sites_e": {"C1": 0.26, "C2": 0.45, "C3": 1.55, "C4": 0.04, "C5": 0.93, "C6": -0.01, "C7": 0.05, "H1": 0.16, "H2": 0.16, "H3": 0.11, "H4": 0.15, "H5": 0.51, "H6": 0.13, "H7": 0.14}, "mean_basin_volumes_Å3": {"C": 9.1, "H": 5.2, "O": 20.2, "N": 12.4, "Br": 39.7}}, "ground_state": {"method": "r²SCAN+rVV10", "program": "our DFT code", "energy_above_hull_meV_per_atom": 216, "magnetic_order": "none"}, "notes_on_the_results": {"notes": ["The remaining notes are on the crystal's structure and ground state.", "Its volume ends 6% smaller than in the measured structure from which it began. The calculation leaves out thermal and zero-point expansion."]}, "run_times": {"this_property": ["Our DFT code, r²SCAN+rVV10 single point with Bader charges (36 atoms, 120 k-points): 25 s on 16 vCPUs (Intel Xeon)."]}}